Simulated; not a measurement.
{"series": "on bare cubic TaN(100), distorted: HfL₄ dissociates at its bond to L", "what_changes": "the ligand L", "about": "These values are gathered from the members' own records, and the series may have further members that aren't given here. A pair of members is compared in the methods that have both. The methods disagree on it if two put it in opposite orders, each by more than any stated margin, and it's otherwise too close to tell if one is within that margin. Signs are counted likewise. A percentage is null where the mean size is within the margin. Agreement between methods doesn't show that they're right.", "quantities": [{"quantity": "the adsorption energy, in eV", "methods_and_checks": ["Plane-wave PAW DFT on slabs in the DFT code, with no zero-point terms. A learned potential proposed the structures, r²SCAN+rVV10 converged them, and any other method is a single point on those. This sort of step missed our check against measurements. Against 10 barriers from the gas to the dissociation of H₂, CH₄ and NH₃ on elemental metals, derived from experiments, r²SCAN+rVV10 was off by 0.34 eV on average (55% of their mean size), and too low in 9. Of 24 differences over 0.3 eV between those cases, r²SCAN+rVV10 had the right sign in 24, and was off by 0.26 eV (35%) on average. Most of the references are for a rigid face, where ours relaxes. That of H₂ on Ru is on the way in from the gas, where ours is a later saddle. No precursor was checked. RPBE has no dispersion term, so can put a state that dispersion binds, as it does a large adsorbed molecule, far too high. The methods' agreement is therefore also counted without it."], "members": [{"member": "Cl", "note": "Its own record lists a doubt.", "r²SCAN+rVV10": -4.23, "rev-vdW-DF2": -3.63, "RPBE": -1.54}, {"member": "NEtMe", "note": "Its own record lists a doubt. The program warned of one of its states in RPBE.", "r²SCAN+rVV10": -3.84, "rev-vdW-DF2": -3.19, "RPBE": 0.47}, {"member": "NMe₂", "note": "Its own record lists a doubt. The program warned of one of its states in rev-vdW-DF2 and RPBE.", "r²SCAN+rVV10": -4.19, "rev-vdW-DF2": -3.32, "RPBE": -0.06}], "agreement": {"margin": 0.03, "all methods but RPBE": {"on_each_member's_sign": {"agree": 3, "disagree": 0}, "on_each_pair's_order": {"agree": 3, "disagree": 0}}, "all methods": {"on_each_member's_sign": {"agree": 2, "disagree": 1}, "on_each_pair's_order": {"agree": 3, "disagree": 0}}, "rev-vdW-DF2 against r²SCAN+rVV10": {"on_each_member's_sign": {"agree": 3, "disagree": 0}, "on_each_pair's_order": {"agree": 3, "disagree": 0}, "mean_difference": 0.707, "mean_absolute_difference_as_percent_of_the_mean_size": 17.3, "mean_absolute_difference_in_changes_between_members_as_percent_of_their_mean_size": 69.2}, "RPBE against r²SCAN+rVV10": {"on_each_member's_sign": {"agree": 2, "disagree": 1}, "on_each_pair's_order": {"agree": 3, "disagree": 0}, "mean_difference": 3.71, "mean_absolute_difference_as_percent_of_the_mean_size": 90.8, "mean_absolute_difference_in_changes_between_members_as_percent_of_their_mean_size": 415.4}}}, {"quantity": "the reaction energy, in eV"}]}